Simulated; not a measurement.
{"formula": "KLuW2O8", "space_group": "C2/c", "property": "relaxed structure and ground state", "method": {"name": "vdW-DF2", "program": "VASP 6.6.1", "in_general": "The crystal is relaxed with density functional theory in VASP, a plane-wave PAW code, using vdW-DF2, a nonlocal van der Waals functional, with spin. DFT starts from a learned potential's guess (PET-MAD or PET-OMat) where that lies near the starting structure, and from the starting structure too where the guess goes far. A few collinear magnetic orders are tried wherever a moment survives, and the relaxation keeps the starting symmetry unless such an order lowers it. All this is at 0 K, for perfectly ordered crystals, without zero-point energy, spin–orbit coupling or a Hubbard U. VASP gives the energies, forces and stresses, and our own optimiser moves the atoms and the cell, with the stress corrected for the finite cutoff."}, "structure": {"cell": {"a": 11.003, "b": 10.445, "c": 7.714, "beta": 131.35}, "sites": [["K", "4e", 0, 0.2029, 0.25], ["Lu", "4e", 0, 0.7745, 0.25], ["W", "8f", 0.1979, 0.4974, 0.2361], ["O", "8f", 0.0204, 0.3906, 0.9634], ["O", "8f", 0.1291, 0.0887, 0.6906], ["O", "8f", 0.1927, 0.4219, 0.4436], ["O", "8f", 0.2157, 0.1539, 0.1178]], "relaxed_in": "vdW-DF2", "starting_structure": "a measured one from the Crystallography Open Database", "before_relaxation": {"space_group": "C2/c", "cell": {"a": 10.591, "b": 10.245, "c": 7.5, "beta": 130.73}, "sites": [["K", "4e", 0, 0.201, 0.25], ["Lu", "4e", 0, 0.7718, 0.25], ["W", "8f", 0.1971, 0.4999, 0.2356], ["O", "8f", 0.0233, 0.3894, 0.9686], ["O", "8f", 0.1266, 0.083, 0.6891], ["O", "8f", 0.1901, 0.4232, 0.4421], ["O", "8f", 0.2212, 0.1588, 0.1218]]}}, "values": {"volume_Å3_per_atom": 13.87, "density_g_per_cm3": 7.08, "formation_energy_eV_per_atom": -2.892, "band_gap_eV": 3.41, "least_direct_gap_eV": 3.44, "magnetic_order": "none"}, "measured": ["Measured at an unlisted temperature: a = 10.591 Å, b = 10.245 Å, c = 7.500 Å and β = 130.73° (Wang et al., Crystal Growth & Design, 2005; COD 4505086). The relaxed volume is 7.9% larger. In the measured cell, the relaxed fractional coordinates put every atom within 0.07 Å of its measured place."], "notes_on_the_results": {"notes": ["Relaxed KLuW₂O₈: space group C2/c, 24 atoms in the primitive cell, 13.87 Å³ per atom, 7.08 g/cm³", "Neighbours: K has 12 O at 2.79 to 3.52 Å [2 more O at 3.96 Å]. Lu has 8 O (6 at 2.26 to 2.31 and 2 at 2.86 Å). W has 6 O at 1.82 to 2.37 Å [WO₆ octahedron, uneven bonds, angles 73 to 104°]. O1 has 2 W at 2.01 and 2.15 Å, 1 Lu at 2.29 Å and 1 K at 3.07 Å. O2 has 1 W at 1.82 Å, 1 Lu at 2.26 Å and 2 K at 2.94 and 3.52 Å. O3 has 2 W at 1.82 and 2.37 Å (133° apart) and 2 K at 2.79 and 2.86 Å. O4 has 1 W at 1.85 Å, 2 Lu at 2.31 and 2.86 Å and 1 K at 3.18 Å. The shortest W–W distance is 3.36 Å, Lu–W 3.67 Å, K–W 3.71 Å and K–Lu 3.86 Å.", "Formation energy: −2.892 eV per atom, from bcc K (space group Im-3m), hcp Lu (space group P6_3/mmc), bcc W (space group Im-3m) and O₂ molecules.", "Magnetism: no moments survive from a start with parallel spins.", "Band gap (vdW-DF2): 3.41 eV, indirect, from the zone-boundary point k = (0, 1, 0) to a point near k = (0, 0.32, 0). The least direct gap is 3.44 eV, at a point near k = (0, 0.5, 0). Here k is in the reciprocal axes of the conventional cell."]}, "run_times": {"this_calculation": ["VASP, vdW-DF2 single point, 2 runs (24 atoms): 2.2 min (16 k-points, spin-polarised, light settings) and 4.7 min (60 k-points) on 32 vCPUs.", "The learned potential PET-OMat, finite-difference Hessian to precondition DFT's relaxation (24 atoms): 14 s on 4 vCPUs (AMD EPYC).", "VASP, vdW-DF2 relaxation (24 atoms, 16 k-points, 7 steps): 10 min on 32 vCPUs (AMD EPYC).", "VASP, vdW-DF2 single point with band energies (24 atoms, 3×3×3 k-mesh, bands at 120 k-points): 9.5 min on 32 vCPUs (AMD EPYC).", "Together these used 14 vCPU-hours."]}}